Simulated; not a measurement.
{"formula": "LiAcVN3", "space_group": "Cmcm", "property": "effective masses", "method": {"name": "r²SCAN without spin–orbit coupling or phonons, as the bare bands' conductivity masses, averaged over each edge's carriers at 300 K", "program": "The DFT code and BoltzTraP2 26.3.1"}, "notes": ["A carrier's mass is the harmonic mean over directions.", "The distance to the next band is the least at one k-point, among the states within 0.1 eV of the edge.", "Coordinates of k are in the reciprocal axes of the conventional cell."], "caution": "Some of these results are doubtful; see the notes after them.", "values": {"electron_mass_mₑ": 0.52, "electron_masses_by_direction_mₑ": {"along c": 0.33, "along a": 0.42, "along b": 2.6}, "electron_density_of_states_mass_mₑ": 0.68, "effective_density_of_conduction_states_at_300_K_per_cm3": 1.4e+19, "conduction_bottom_at": "Γ", "distance_to_the_next_conduction_band_eV": 1.29, "hole_mass_mₑ": 0.66, "hole_masses_by_direction_mₑ": {"along c": 0.26, "along b": 2.0, "along a": 5.9}, "hole_density_of_states_mass_mₑ": 1.3, "effective_density_of_valence_states_at_300_K_per_cm3": 3.9e+19, "valence_top_at": "zone-boundary point k = (0, 1, 0)", "distance_to_the_next_valence_band_eV": 0.32}, "structure": {"cell": {"a": 5.557, "b": 9.903, "c": 5.367}, "sites": [["Li", "4c", 0, 0.0678, 0.25], ["Ac", "4c", 0, 0.778, 0.25], ["V", "4c", 0, 0.4495, 0.25], ["N", "4c", 0, 0.2699, 0.25], ["N", "8e", 0.2669, 0, 0]], "relaxed_in": "r²SCAN", "starting_structure": "a calculated one from the Alexandria database"}, "ground_state": {"method": "r²SCAN", "program": "dft", "energy_above_hull_meV_per_atom": 28, "magnetic_order": "none"}, "notes_on_the_results": {"notes": ["The gap of these bands, 0.74 eV, is well under HSE06's with spin–orbit coupling, 1.43, so a light band's mass is probably too light.", "The remaining notes are on the crystal's structure and ground state.", "At its size, the gap in r²SCAN is typically 20 to 40% too narrow, by our tests, and can be under half the real one."], "on_the_method": {"known_error": "These bands' gap is far from HSE06's, which our tests don't cover, and a light band's mass can then be off by a factor of two or more."}}, "run_times": {"this_property": ["r²SCAN single point with band energies (12 atoms, 144 k-points, bands at 69 k-points): 26 s on 4 vCPUs (Intel Xeon).", "r²SCAN single point with band energies, 5 runs (12 atoms, 144 k-points): from 7 s (bands at 262 k-points) to 22 s (bands at 320 k-points) on 16 vCPUs, summing to 84 s.", "BoltzTraP2, band interpolation and Boltzmann transport (12 atoms, 3 bands, 803 irreducible k-points): 30 s on 4 vCPUs (AMD EPYC).", "Together these used 26 vCPU-minutes."]}}